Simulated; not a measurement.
{"formula": "Rb3Mn2Cl2F5", "space_group": "I4/mmm", "property": "magnetocrystalline anisotropy and orbital moments", "method": {"name": "r²SCAN with spin–orbit coupling, in the projected form, by second variation", "program": "dft", "known_error": "On insulators with first-row d³ or high-spin d⁵ ions in our tests, it missed the measured anisotropy by up to 0.35 meV per magnetic atom. On eight of those in the DFT code, second variation missed by up to 0.13 meV, which was half of that crystal's measured value, and gave the wrong sign for one with a tiny anisotropy. r²SCAN has no unique form for spins that can tilt. On 60 random magnets with small cells, in the DFT code but with older PAW data and coarser k-meshes, the spin–orbit part in its multicollinear form, which we trust less, differed from the projected form's by a median of 21%, and had the other sign for 6. In the projected form, second variation came within 10% of self-consistent runs for 56 of the 58 of those that had both."}, "notes": ["Spin–orbit coupling is added to the collinear state by second variation. In r²SCAN the spin moments within atomic spheres are Mn ±4.19 μB. This calculation leaves out the U, so its moments and gap differ from the ground state's. Without spin–orbit coupling, and on a rough k-mesh, the gap is about 4.1 eV.", "The anisotropy is for 0 K, and includes the dipolar energy. We haven't tested the orbital moments against measurements.", "The remaining notes are on the crystal's structure and ground state.", "In our tests on five chlorides and bromides, the gap in r²SCAN with a U was up to 1.5 eV too narrow. We have tested no fluoride, whose gap may be several eV too narrow.", "r²SCAN+U can choose the wrong magnetic order, or give one to a crystal that really has none."], "caution": "Some of these results are doubtful; see the notes after them.", "values": {"anisotropy_constant_MJ_per_m3": -0.028, "anisotropy_energy_meV_per_magnetic_atom": -0.02, "easy_plane_at_right_angles_to": "c", "direction_is_clear_of_the_known_error": false, "orbital_moments_μB": {"spins along c": {"Mn": 0.002}, "spins along [1 −1 0]": {"Mn": 0.003}}}, "structure": {"cell": {"a": 4.378, "c": 24.155}, "sites": [["Rb", "2a", 0, 0, 0], ["Rb", "4e", 0, 0, 0.1691], ["Mn", "4e", 0, 0, 0.4137], ["Cl", "4e", 0, 0, 0.3091], ["F", "2b", 0, 0, 0.5], ["F", "8g", 0, 0.5, 0.0843]], "relaxed_in": "r²SCAN+U (U = 1.7 eV on Mn)", "starting_structure": "a calculated one from the Alexandria database"}, "ground_state": {"method": "r²SCAN+U", "program": "dft", "energy_above_hull_meV_per_atom": 16, "magnetic_order": "antiferromagnetic"}, "notes_on_the_results": {"notes": ["In the calculated order, spins are opposed in all of the Mn–Mn pairs at 4.17 Å and in all at 4.38 Å. The real crystal's pattern can be another.", "The spins come out lying in the plane at right angles to c. Along c they cost 0.0199 meV per magnetic atom more, so K = −0.0275 MJ/m³. K is less than semilocal functionals usually miss by in an insulator, so which direction is easier isn't settled. The order has less symmetry than the crystal, and this is for the domain whose spins are reversed by the shortest step along [1 −1 1] and kept by that along [111].", "In meV per magnetic atom, the energy along [1 −1 0] less that along c is made of −0.0287 from spin–orbit coupling in second variation and +0.0088 from the dipolar fields between the atoms (without a sample's shape). Half the change in each element's spin–orbit energy is Rb +0.0016, Mn −0.0169, Cl −0.0188, F +0.0055. That splits what two elements cause together equally between them, and would add up to the first part if second order were exact.", "Orbital moments are means over a site's atoms, projected on orthogonalised (Löwdin) atomic orbitals, in second variation, and positive where parallel to the atom's spin.", "The dipolar part is summed over the spin density of the run without spin–orbit coupling. It leaves out each atom's field on itself, taking an atom to be all the points that lie nearest to it. With touching spheres as the atoms, it would be +0.0107 meV per magnetic atom, in place of +0.0088.", "In its projected form, r²SCAN sees the spin density only along the direction that is being tested, so a tilt of the spins away from that direction has no exchange field.", "The finest k-mesh has 160 points, with a smearing of 0.05 eV. The directions are compared by their free energies at that smearing. The PAW data and the cutoff, of 627 eV, are the defaults of the DFT code."]}, "run_times": {"this_property": ["r²SCAN single point (24 atoms, 20 k-points, spin-polarised): 41 s on 8 vCPUs (Intel Xeon).", "NumPy and SciPy, dipolar sum over the spin density: 33 s on 8 vCPUs (Intel Xeon).", "r²SCAN single point with force-theorem magnetic anisotropy, continued from the converged state, 2 runs (24 atoms, 20 k-points, spin-polarised): 2.3 min and 6.4 min (160-point k-mesh for the non-self-consistent bands) on 8 vCPUs (Intel Xeon).", "Together these used 79 vCPU-minutes."]}}